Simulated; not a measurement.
{"formula": "AgNiCl2F3", "space_group": "C2/c", "property": "band gap", "method": {"name": "HSE06, without phonons or spin–orbit coupling", "program": "dft", "known_error": "In our tests on 44 magnetic insulators of 3d metals, HSE06 missed the measured gap, mostly an edge of absorption, by 0.7 eV on average, and was usually too wide."}, "notes": ["Whether the gap is direct is judged in the zone of the magnetic cell, which is twice as large as the crystal's primitive cell and folds its bands.", "HSE06 can hold up moments and open a false gap in a compound that is really a metal, as many with one d electron or a mixed valence are.", "The remaining notes are on the crystal's structure and ground state.", "r²SCAN+U can choose the wrong magnetic order, or give one to a crystal that really has none."], "structure": {"cell": {"a": 8.414, "b": 7.554, "c": 7.619, "beta": 103.27}, "sites": [["Ag", "4a", 0, 0, 0], ["Ni", "4b", 0, 0.5, 0], ["Cl", "8f", 0.2135, 0.0676, 0.3656], ["F", "4e", 0, 0.4463, 0.25], ["F", "8f", 0.0457, 0.2505, 0.9548]], "relaxed_in": "r²SCAN+U (U = 2.4 eV on Ni)", "starting_structure": "a calculated one, made by putting other elements into a structure from the Materials Project or the Crystallography Open Database and relaxing it with the learned potential PET-OMat"}, "values": {"band_gap_eV": 1.47, "gap_type": "indirect", "least_direct_gap_eV": 1.55, "sizes_of_the_largest_moments_within_atomic_spheres_μB": {"Ni": 1.69}}, "ground_state": {"method": "r²SCAN+U", "program": "dft", "energy_above_hull_meV_per_atom": 153, "band_gap_eV": 0.57, "magnetic_order": "antiferromagnetic"}, "run_times": {"this_property": ["HSE06 single point with band energies (28 atoms, 3×3×3 k-mesh, bands at 8 k-points, spin-polarised): 78 s on 32 vCPUs (Intel Xeon)."]}}